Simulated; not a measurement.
{"formula": "La2Y4Sb3N2", "space_group": "I4/mmm", "property": "optical response and colour of a metal", "method": {"name": "r²SCAN+rVV10", "program": "dft", "known_error": "In our tests on 21 metals, its reflectance near 633 nm missed the measured one by 4 percentage points in the median, but by 19 to 28 in copper, TiN and AuAl₂, and in an earlier test by 38 in VN."}, "notes": ["The spectrum is that of independent particles, without local fields or spin–orbit coupling. The free electrons' damping isn't calculated, but taken as 0.1 eV. The transitions between bands are smeared by 0.1 eV, and their lifetimes, which would smooth peaks and dips, are left out.", "A reflectance is a flat surface's at normal incidence, and the colour is that of its mirror reflection in daylight. They and ε are means over polarisations. The film is free-standing and has that mean ε, and the sunlight is AM1.5G. The sphere is far smaller than the wavelength, and a value for a range is a mean over photon energy.", "r²SCAN+rVV10 misplaces the f levels of La, so the transitions from or to them are unreliable.", "The lowest plasmon is taken as the first energy at which ε₁ rises through zero with an ε₂ under 2, or under 5 if that zero is sharp. The strongest peak of energy loss can lie far higher. Over 8 eV ε₁ often grazes zero, so the plasmon can be many eV wide, and another zero could have counted. Its energy hasn't been tested against measurement."], "structure": {"cell": {"a": 4.682, "c": 25.587}, "sites": [["La", "4e", 0, 0, 0.3082], ["Y", "8g", 0, 0.5, 0.081], ["Sb", "2a", 0, 0, 0], ["Sb", "4e", 0, 0, 0.1733], ["N", "4e", 0, 0, 0.4033]], "relaxed_in": "r²SCAN+rVV10", "starting_structure": "a calculated one from the Alexandria database"}, "values": {"unscreened_plasma_energy_of_free_electrons_eV": 2.52, "least_unscreened_plasma_energy_over_polarisations_eV": 0.66, "polarisation_of_plasmon_and_onset": "across c", "lowest_plasmon_eV": 11.13, "interband_onset_eV": null, "reflectance_percent": {"450 nm": 31, "550 nm": 29, "633 nm": 29, "650 nm": 28}, "permittivity_at_633_nm": {"ε1": 8.2, "ε2": 6.2}, "interband_ε2": {"0.5 eV": 15, "0.75 eV": 22, "1 eV": 12, "1.25 eV": 6.4, "1.5 eV": 4.3, "2 eV": 6.8, "3 eV": 7.7, "5 eV": 9.0}, "colour_CIELAB": {"L*": 62, "a*": 0, "b*": 0, "C*": 0}, "sunlight_absorbed_by_an_opaque_piece_percent": 64, "daylight_through_a_10_nm_film_percent": 49, "width_of_hyperbolic_range_eV": 0.06, "absorption_of_a_small_sphere_in_water_um2_per_um3": {"400 to 700 nm": 11, "700 to 1350 nm": 11}, "mean_interband_ε2_from_800_to_2500_nm": 12}, "ground_state": {"method": "r²SCAN+rVV10", "program": "dft", "energy_above_hull_meV_per_atom": 85, "magnetic_order": "none"}, "notes_on_the_results": {"notes": ["The free electrons' plasma energy is 2.52 eV (3.0 across c and 0.7 along c). The plasmon is given for light polarised across c, where the crystal conducts best. That polarisation's ε₁ first rises through zero at 1.26 eV, but with an ε₂ of 6.1 that is too damped to count as a plasmon. The lowest zero that is sharp, or has little loss, is the plasmon at 11.13 eV.", "Up to 8 eV, the mean ε₂ of the transitions between bands has local peaks of 22 at 0.8 eV and 12 at 4.3 eV. For light polarised across c, the ε₂ of the transitions between bands is already over 1 at 0.3 eV, the lowest energy that is looked at, so no onset is given. A clear window, in which it stays under 1 just above the plasmon, is looked for only where the plasmon lies under 5 eV.", "At 633 nm, depending on the polarisation, it reflects 26% across c and 36% along c, a contrast of 10 points.", "Between 0.5 and 5 eV, a small sphere of it in water absorbs with its most prominent peak at 1.25 eV, where its cross-section for each volume is 16 μm² per μm³ and ε is −0.11 + 6.2i for the polarisation that absorbs most. By 5 eV that cross-section has risen further, to 50. The sphere's plasmon needs ε₁ near −3.5 and a small ε₂.", "From 0.3 eV, the lowest energy that is looked at, to 0.36 eV the crystal is hyperbolic: ε₁ is negative for one polarisation and positive for another, and in both larger in size than ε₂. The loss matters least at 0.30 eV, where ε is −86 + 48i across c and 27 + 24i along c. Its upper end is set by the positive ε₁, and just beyond it ε is 24 + 24i along c."]}, "run_times": {"this_property": ["r²SCAN+rVV10 single point with independent-particle optics (11 atoms, 243 k-points, 186 bands, k·p interpolation between the k-points): 1.9 min on 4 vCPUs (AMD EPYC)."]}}